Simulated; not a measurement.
{"formula": "Ba2BiRuO6", "space_group": "Fm-3m", "property": "magnetic ordering temperature, exchange couplings and magnons", "method": {"name": "r²SCAN fit to collinear orders' energies, with a classical Monte Carlo", "program": "The DFT code and UppASD 6.0.2", "known_error": "On insulators in our tests, it came within a quarter of the measured ordering temperature for 8 of 17, and was mostly too high."}, "notes": ["These values belong to the calculated collinear order, which may well not be the real one, and another order would have others.", "The couplings are from the energies of collinear orders, with the relaxed crystal held. 10 runs were made, in cells of up to 40 atoms. The k-meshes have 32 to 64 points.", "The model leaves out anisotropy, which can hold a collinear order against a small gain.", "The Curie–Weiss temperature is much rougher than an ordering temperature, and can have the wrong sign where couplings compete.", "A coupling's neighbours are the number of such pairs that an atom of its first site has, on average.", "With the same couplings, quantum spins S would have mean-field and Curie–Weiss temperatures (S + 1)/S times as large as these classical ones.", "The values leave out spin–orbit coupling.", "The remaining notes are on the crystal's structure and ground state.", "With spin–orbit coupling a gap in r²SCAN is usually too narrow, so it needn't be nearer the real one than the gap without.", "The magnetic orders were compared without spin–orbit coupling, which is strong on Ru, and can change which is lowest.", "r²SCAN can choose the wrong magnetic order, or give one to a crystal that really has none."], "caution": "Some of these results are doubtful; see the notes after them.", "structure": {"cell": {"a": 8.487}, "sites": [["Ba", "8c", 0.25, 0.25, 0.25], ["Bi", "4a", 0, 0, 0], ["Ru", "4b", 0.5, 0.5, 0.5], ["O", "24e", 0.2691, 0, 0]], "relaxed_in": "r²SCAN", "starting_structure": "a calculated one from the Alexandria database"}, "values": {"neel_temperature_K": null, "mean_field_temperature_K": null, "curie_weiss_temperature_K": -152, "model_keeps_the_order": false, "magnon_bandwidth_meV": null, "mean_spins_with_what_they_induce_μB": {"Ru": 3.0}, "chief_couplings": [{"pair": "Ru–Ru", "distance_Å": 6.0, "neighbours": 12, "spins": "67% opposed", "J_meV": -3.0}, {"pair": "Ru–Ru", "distance_Å": 8.49, "neighbours": 6, "spins": "parallel", "J_meV": -0.54}]}, "ground_state": {"method": "r²SCAN", "program": "dft", "energy_above_hull_meV_per_atom": 0, "magnetic_order": "antiferromagnetic"}, "notes_on_the_results": {"notes": ["They are fitted to E = −Σ J e·e over pairs of unit vectors, so a positive J favours parallel spins. There are 2 couplings, out to 8.5 Å, which take in those of longer bonds. The fit misses the energies by 0.12 meV per spin, where those energies span 25 meV per spin. One of the orders lies 1.2 meV per spin below the calculated order.", "All of one atom's couplings add up to: Ru +8.74 meV. In such a sum each counts as positive where it favours this order. In the model, parallel spins lie 24 meV per spin above this order, with the structure held.", "Cooled in UppASD, the model ends in another collinear order, 1.1 meV per spin below this order. That gain is 19.8% of the cooled state's energy. In that state the Ru–Ru pairs at 6.00 Å that are opposed in this order have a mean cosine of −0.50, and the Ru–Ru pairs at 6.00 Å that are parallel in this order have a mean cosine of 0.00.", "In a classical Monte Carlo (UppASD) the cooled state orders at 16 K, against 42 K in mean field. Since that state isn't the collinear order that was calculated, neither of its temperatures is given as a value.", "The remaining notes are on the crystal's structure and ground state.", "Without a U, the gap in r²SCAN of a compound with moments on an open d shell can be several times too narrow."]}, "run_times": {"this_property": ["r²SCAN single point, 4 runs (20 atoms, 64 k-points, spin-polarised): 20 to 25 s each on 4 vCPUs (AMD EPYC), summing to 91 s.", "r²SCAN single point, 6 runs (40 atoms, spin-polarised): from 13 s (32 k-points) to 22 s (36 k-points) on 16 vCPUs (AMD EPYC), summing to 1.8 min.", "UppASD, classical Heisenberg Monte Carlo temperature scan with the model's ground state (2 spins and 18 couplings per cell, supercells of some thousands of spins): 26 s on 16 vCPUs (Intel Xeon).", "Together these used 42 vCPU-minutes."]}}